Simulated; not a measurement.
{"formula": "Ba2CoF6", "space_group": "P-1", "property": "refractive index and optical absorption", "method": {"name": "r²SCAN+U by independent particles, moved to HSE06's gap, without excitons, local fields, phonons or spin–orbit coupling", "program": "dft", "known_error": "We have no test on magnets, and in our tests on 54 other crystals with direct gaps over 1.2 eV, it missed the refractive index measured below the gap by 3% on average."}, "notes": ["In a magnet one shift for all transitions is crude, and those within an ion's own shell, which colour many such crystals, are missing.", "The onsets share the error of HSE06's gap. In our tests on 44 magnetic insulators of 3d metals, HSE06 missed the measured gap, mostly an edge of absorption, by 0.7 eV on average, and was usually too wide.", "Coordinates of k are in the reciprocal axes of the conventional cell.", "The remaining notes are on the crystal's structure and ground state.", "The crystal's structure is within 0.1 Å of space group Cmce.", "In our tests on five chlorides and bromides, the gap in r²SCAN with a U was up to 1.5 eV too narrow. We have tested no fluoride, whose gap may be several eV too narrow.", "r²SCAN+U can choose the wrong magnetic order, or give one to a crystal that really has none.", "With a U, an order of the d orbitals can distort a crystal far more than it really does."], "caution": "Some of these results are doubtful; see the notes after them.", "values": {"refractive_index_at_long_wavelengths": 1.58, "electronic_permittivity": 2.49, "refractive_index_at_589_nm": 1.59, "birefringence_at_long_wavelengths": 0.002, "birefringence_at_589_nm": 0.001, "abbe_number": 81, "onset_of_direct_absorption_at_1_per_μm_eV": 6.36, "onset_above_band_gap_eV": 1.3, "onset_of_direct_absorption_at_10_per_μm_eV": 6.97, "direct_absorption_at_589_nm_per_μm": 0, "efficiency_of_an_ideal_solar_cell_0.5_μm_thick_by_direct_absorption_percent": 0.0}, "structure": {"cell": {"a": 5.771, "b": 5.772, "c": 8.658, "alpha": 109.36, "beta": 90.04, "gamma": 90.17}, "sites": [["Ba", "2i", 0.0014, 0.3468, 0.6961], ["Ba", "2i", 0.4995, 0.1516, 0.3018], ["Co", "1a", 0, 0, 0], ["Co", "1e", 0.5, 0.5, 0], ["F", "2i", 0.0017, 0.1195, 0.2403], ["F", "2i", 0.1982, 0.6982, 0], ["F", "2i", 0.2499, 0.5017, 0.4997], ["F", "2i", 0.2505, 0.0013, 0.5001], ["F", "2i", 0.3055, 0.1931, 0.9974], ["F", "2i", 0.4994, 0.3816, 0.7599]], "relaxed_in": "r²SCAN+U (U = 2.3 eV on Co)", "starting_structure": "a guess, made by putting other elements into another crystal's structure, and relaxing or resizing it with learned potentials"}, "ground_state": {"method": "r²SCAN+U", "program": "dft", "energy_above_hull_meV_per_atom": 2, "magnetic_order": "ferrimagnetic"}, "notes_on_the_results": {"notes": ["Every transition is moved up by 1.19 eV, which makes the least direct gap 5.07 eV, as in HSE06. That is also its band gap, to within 0.02 eV.", "The transition across r²SCAN+U's least direct gap, at the zone-boundary point k = (0, 0, 0.5), is forbidden or nearly so: its Kane energy 2|p|²/m is under 0.01 eV. No transition at that point up to 3.0 eV higher has a mean Kane energy of 1 eV.", "Direct absorption that is under 1 per μm, but can still matter in a thick piece, begins at the least direct gap of 5.07 eV.", "Some polarisation reaches 1 per μm at 5.82 eV, but from 5.85 to 6.34 eV none does, and only at 7.45 eV do they all. The first polarisation lies at 31° from c and the last at 42° from b, 46° apart. In between, the strongest absorption falls back to 0.00 per μm, at 5.99 eV.", "Up to 12 eV, the mean ε₂, smoothed by 0.1 eV, has peaks of 0.37 at 7.0 eV, 0.47 at 7.7 eV, 0.99 at 9.4 eV and 3.7 at 11.4 eV.", "A weaker band lies below the main absorption, and the onset at 1 per μm may be either's.", "The remaining notes are on the crystal's structure and ground state.", "The crystal's relaxation began in space group Cmce with 18 atoms in the primitive cell, and didn't keep that symmetry.", "Its opposed Co moments are equal, as in an antiferromagnet, and it counts as ferrimagnetic only because no symmetry relates their sites."]}, "run_times": {"this_property": ["HSE06 single point with band energies (18 atoms, 24 k-points, bands at 4 k-points, spin-polarised): 79 s on 16 vCPUs (AMD EPYC).", "r²SCAN+U single point with independent-particle optics (18 atoms, 160 k-points, 80-point k-mesh for the optics, 166 bands, k·p interpolation between the k-points, spin-polarised): 94 s on 16 vCPUs (AMD EPYC).", "r²SCAN+U single point with independent-particle optics (18 atoms, 160 k-points, 1 k-point for the optics, 63 empty bands, spin-polarised): 1.7 min on 16 vCPUs (AMD EPYC).", "Together these used 73 vCPU-minutes."]}}